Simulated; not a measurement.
{"formula": "Y2Pa2Se7", "space_group": "Imm2", "property": "band gap", "method": {"name": "HSE06, without phonons or spin–orbit coupling", "program": "dft", "known_error": "We have no test on such magnets, and in our tests on four magnetic dioxides of actinides HSE06 missed the measured gap by 0.3 eV on average."}, "notes": ["Whether the gap is direct is judged in the zone of the magnetic cell, which is twice as large as the crystal's primitive cell and folds its bands.", "HSE06 with spin–orbit coupling isn't set up here for magnets.", "Spin–orbit coupling, which is left out, splits a partly filled f shell, and may change this gap markedly.", "The remaining notes are on the crystal's structure and ground state.", "Few compounds of Pa have been made, so a missing competing phase is likelier than usual.", "A partly filled 5f shell has several states in r²SCAN, and a calculation can end in one that is up to 0.1 eV per atom above the lowest, with another gap and another ranking of the magnetic orders.", "r²SCAN puts the filled 5f levels of protactinium too high and the empty ones too low, so the real gap may be much wider than r²SCAN's.", "The ground state's band edges weren't searched for again with spin–orbit coupling, so its gap with that may be too wide. The ground state's two gaps alone don't show whether spin–orbit coupling has inverted the bands.", "r²SCAN can choose the wrong magnetic order, or give one to a crystal that really has none."], "caution": "Some of these results are doubtful; see the notes after them.", "values": {"band_gap_eV": 0.46, "gap_type": "direct", "least_direct_gap_eV": 0.46, "band_gap_with_spin_orbit_eV": null}, "structure": {"cell": {"a": 4.052, "b": 14.731, "c": 9.052}, "sites": [["Y", "2a", 0, 0, 0], ["Y", "2b", 0, 0.5, 0.0371], ["Pa", "4d", 0, 0.2394, 0.2352], ["Se", "2a", 0, 0, 0.3129], ["Se", "4d", 0, 0.1107, 0.7221], ["Se", "4d", 0, 0.317, 0.937], ["Se", "4d", 0, 0.3597, 0.5432]], "relaxed_in": "r²SCAN", "starting_structure": "a calculated one from the Alexandria database"}, "ground_state": {"method": "r²SCAN", "program": "dft", "energy_above_hull_meV_per_atom": 37, "band_gap_eV": 0.25, "band_gap_with_spin_orbit_eV": 0.16, "magnetic_order": "antiferromagnetic"}, "notes_on_the_results": {"notes": ["HSE06's state is the lower of two that were found with the d or f orbitals filled differently, by 7 meV per atom.", "The remaining notes are on the crystal's structure and ground state.", "The ground state's moments on protactinium are the spins alone, without the orbital moments that spin–orbit coupling brings. The real moments on protactinium, and their order, may be quite different, or they may vanish."]}, "run_times": {"this_property": ["HSE06 single point with band energies, 3 runs (22 atoms, 20 k-points, spin-polarised): from 17 min (bands at 7 k-points) to 30 min (bands at 10 k-points) on 32 vCPUs (Intel Xeon), summing to 71 min.", "PBEsol+U single point, 2 runs (22 atoms, 6 k-points, spin-polarised): 35 to 73 s each on 4 vCPUs (Intel Xeon).", "PBEsol+U search for the lowest filling of the orbitals (22 atoms, 6 k-points, spin-polarised, light settings): 6.1 min on 4 vCPUs (Intel Xeon).", "Together these used 39 vCPU-hours."]}}